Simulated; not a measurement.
{"formula": "Ba2LaAuO6", "space_group": "Fm-3m", "property": "large polarons", "method": {"name": "r²SCAN, by Fröhlich's model and Feynman's solution of it, from the band masses, the Born charges and the vibrations at Γ", "program": "dft", "known_error": "In our tests on six simple semiconductors and halides, the electrons' coupling lay within 20% of the value that follows from measurements in five (listed by Devreese, arXiv:cond-mat/0004497) and was half of it in CuCl (whose measured phonon we took from memory), and holes, edges of d or f bands and compounds of Pb, Bi or Po weren't tested."}, "notes": ["Spin–orbit coupling is left out. Where an edge is made of the levels of Au, other than s levels, it can change that carrier's mass severalfold, and the other values change with the mass.", "Masses are in electron masses, at the polar phonons' energy from each band edge, and α is the Fröhlich coupling. The model leaves out short-range forces, which can trap a carrier whatever its α.", "The remaining notes are on the crystal's structure and ground state.", "In our tests on compounds of Rh, Ir, Pd, Pt or Au with oxygen or a halogen, the gap in r²SCAN was typically 30 to 50% narrower than HSE06's, which may itself be too wide."], "caution": "Some of these results are doubtful; see the notes after them.", "structure": {"cell": {"a": 8.601}, "sites": [["Ba", "8c", 0.25, 0.25, 0.25], ["La", "4a", 0, 0, 0], ["Au", "4b", 0.5, 0.5, 0.5], ["O", "24e", 0.2683, 0, 0]], "relaxed_in": "r²SCAN", "starting_structure": "a calculated one from the Open Quantum Materials Database"}, "values": {"electron_frohlich_coupling": null, "electron_polaron_binding_meV": null, "electron_polaron_mass_m_e": null, "hole_frohlich_coupling": null, "hole_polaron_binding_meV": null, "hole_polaron_mass_m_e": null, "mean_longitudinal_polar_phonon_meV": null}, "ground_state": {"method": "r²SCAN", "program": "dft", "energy_above_hull_meV_per_atom": 14, "magnetic_order": "none"}, "notes_on_the_results": {"notes": ["A vibration at Γ is imaginary, at 74i cm⁻¹, so the crystal would distort. That vibration's kinetic energy is 100% O.", "ε∞ is 5.51. What follows is for the undistorted crystal, and leaves out any vibration that stays imaginary with the long wave's own field. By the others, 1/ε∞ − 1/ε₀, as a mean over directions, is 0.139. The longitudinal polar modes that screen most lie between 14 and 87 meV. One mean stands for them only roughly. Of all this, only ε∞ counts as a value.", "Electrons, at Γ: the conductivity mass is 0.45, and α uses ⟨√m⟩² = 0.72, over 2 bands. Summed over the polar modes, α is 2.36, and with a mean phonon of 39 meV the length √(ħ/2mω) is 11.6 Å. The polaron is bound by 95.1 meV, and its mass is 0.78. With the band's anisotropy, the coupling is taken to add to the polaron's mass as α = 2.69 would in a round band. The bands' mixing, which is left out, would make the polaron heavier. By direction and band, the masses run from about 0.22 to 8.4 or more, so one mass stands for them only roughly. At 0.73 Å⁻¹ from this edge the band is still within 0.01 eV of it, where even the heaviest fitted mass would put it 0.24 eV away. So the band is flatter along that way than the model takes it to be, or has another valley there, and these carriers' values are rough. None of these numbers for the electrons counts as a value, since the crystal would distort.", "Holes, at X: the conductivity mass is 3.7, and α uses ⟨√m⟩² = 3.5, over 2 bands. Summed over the polar modes, α is 5.17, and with a mean phonon of 39 meV the length √(ħ/2mω) is 5.3 Å. The polaron is bound by 218 meV, and its mass is 17. The bands' mixing, which is left out, would make the polaron heavier. By direction and band, the masses run from about 1.3 to 15 or more, so one mass stands for them only roughly. So heavy a carrier, with so short a length, may really be a small polaron, which this model doesn't describe. Another valley at Γ, 0.12 eV further from the gap, is left out. None of these numbers for the holes counts as a value, since the crystal would distort."]}, "run_times": {"this_property": ["r²SCAN DFPT Γ-point phonons, permittivity and Born charges with their ground state (10 atoms, 5×5×5 k-mesh, 7×7×7 k-mesh for the density and further k-points of its own for the field's response): 29 s on 16 vCPUs (AMD EPYC).", "r²SCAN single point with band energies, 4 runs (10 atoms, 4×4×4 k-mesh): from 6 s (bands at 2 k-points) to 10 s (bands at 56 k-points) on 4 vCPUs (AMD EPYC), summing to 32 s.", "Together these used 9.9 vCPU-minutes."]}}